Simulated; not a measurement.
{"title": "Hf dissolved in Mo₂C", "series": ["Guests in Mo₂C, on the Mo site", "Hf in conducting carbides, on a metal's site"], "method": "Plane-wave PAW DFT in our DFT code, in a neutral periodic cell of the ideal crystal, of fixed size, at 0 K, with no zero-point energy or spin–orbit coupling. The learned potential PET-OMat-S 1.0 proposed starting structures, and gives none of the values. r²SCAN relaxed them with quicker settings: a 2×2×2 k-mesh, a smearing of 0.2 eV, coarser grids, larger cores for a host's late metals, and plane waves that fade out around 390 eV. r²SCAN's energies are single points at those structures, on a 6×6×5 mesh (interpolated from a coarser one) with that cutoff at 450 eV and a search for lower electronic and magnetic states, and are extrapolated from a smearing of 0.1 eV to none. PBEsol, RPBE and optB86b-vdW gave single points on the coarse mesh, with spin only where r²SCAN has moments and with those structures stretched to each one's own lattice, and take r²SCAN's correction for the mesh.", "definitions": "A solution energy is that of putting one guest atom in the crystal, and is positive where that costs energy. The guest comes from hexagonal close-packed Hf. A removed host atom goes to a reservoir at either of two limits. Each is where the host meets that pure element (body-centred cubic Mo; diamond) or, if that comes first, where the other element's vacancies cost nothing. Each method has its own limits, which are named as in r²SCAN. These are outer bounds, which ignore antisites, the host's other compounds and any that the guest would form. A relaxation volume is by how much the defect would swell the crystal at a fixed shape (which the bulk modulus also assumes), from the cell's pressure. The strain energy is roughly what that swelling would take off the solution energy, and hasn't been taken off. A route's highest saddle includes the making of any vacancy, and so is its activation energy in equilibrium, along its easiest direction. Routes and sites that aren't listed aren't compared, and may be lower.", "known_errors": "These solution energies haven't been checked against measurements. In compounds, activation energies were on average 51% off the measured ones, and 9 of 10 were too high. That misses our mark for the values. In tests, a final mesh 1.6 times as dense moved 9 solution energies by 0.03 eV on average (0.9% of their size, and 0.06 eV at most). Cells of twice the size moved 15 solution energies by 0.05 eV on average (1.4% of their size, and 0.19 eV at most). VASP in our DFT code's place moved 9 solution energies by 0.01 eV on average (0.3% of their size, and 0.03 eV at most).", "host": {"name": "Mo₂C", "structure": "anti-α-PbO₂ type", "space_group": "Pbcn (60)", "r²SCAN lattice constants, Å": [4.725, 6.052, 5.209], "r²SCAN bulk modulus, GPa": 308, "supercell": "144 sites, at least 12.05 Å from their images", "formation energy, eV per atom": {"r²SCAN": -0.17, "PBEsol": -0.2, "RPBE": -0.18, "optB86b-vdW": -0.19}, "r²SCAN mean Bader charges, e": {"Mo": 0.8, "C": -1.61}, "r²SCAN chemical potentials, in eV from the pure elements'": {"Mo-rich": {"Mo": 0.0, "C": -0.51}, "C-rich": {"Mo": -0.25, "C": 0.0}}}, "sites": {"on the Mo site": {"solution energy, eV": {"against pure Mo": {"r²SCAN": -1.14, "PBEsol": -0.95, "RPBE": -0.91, "optB86b-vdW": -1.0}, "Mo-rich": {"r²SCAN": -1.14, "PBEsol": -0.95, "RPBE": -0.91, "optB86b-vdW": -1.0}, "C-rich": {"r²SCAN": -1.39, "PBEsol": -1.26, "RPBE": -1.18, "optB86b-vdW": -1.28}}, "agreement": "r²SCAN, PBEsol, RPBE and optB86b-vdW put its value against pure Mo from -1.14 to -0.91 eV, a spread of 20% of r²SCAN's value.", "in r²SCAN": {"guest's nearest atoms' distances, Å": {"C": [2.19, 2.19, 2.21]}, "guest's Bader charge, e": 1.63, "guest's Bader volume, Å³": 12.2, "guest's moment, μB": 0.0, "relaxation volume, Å³": 4.3, "those distances in the perfect crystal, Å": {"C": [2.1, 2.1, 2.13]}, "guest's distance from the site, Å": 0.05, "largest move of a host atom, Å": 0.1, "strain energy of the fixed cell, eV": 0.01, "atoms around the guest (x y z from it, Å)": "C -1.29 -0.01 1.76; C -1.29 1.52 -0.91; C 1.17 -1.62 -0.94; Mo 2.31 1.51 0.84; Mo 2.30 -0.02 -1.80; Mo 2.35 -1.59 0.80; Mo -2.46 1.49 0.84; Mo -2.43 -1.55 0.84; Mo -0.05 1.48 2.63; Mo -0.08 1.50 -2.64; Mo -0.11 3.05 0.00; Mo -2.48 0.02 -1.79; Mo -0.12 -1.58 2.63; Mo -0.06 -3.07 -0.02; Mo -0.08 -1.58 -2.63"}}}, "compared": {"Mo-rich": {"each route's highest saddle over the guest on its lowest site, eV": {"by Mo vacancies": {"r²SCAN": 5.08, "PBEsol": 5.66, "RPBE": 5.02, "optB86b-vdW": 5.35}}}, "C-rich": {"each route's highest saddle over the guest on its lowest site, eV": {"by Mo vacancies": {"r²SCAN": 4.82, "PBEsol": 5.35, "RPBE": 4.75, "optB86b-vdW": 5.07}}}}, "run_times": ["r²SCAN relaxation of the perfect supercell, in our DFT code (144 atoms): 133 s on 16 vCPUs (AMD EPYC).", "r²SCAN single points at the full cutoff, on the fine mesh with a search for lower electronic states, and on the coarse mesh, in our DFT code (144 atoms): 696 s on 32 vCPUs (AMD EPYC).", "single points in PBEsol, RPBE, optB86b-vdW, in our DFT code (144 atoms): 395 s on 8 vCPUs (AMD EPYC).", "relaxations of a reference crystal or molecule in each functional, in our DFT code, 8 runs (1 to 12 atoms): 5 to 66 s each on 8 vCPUs (AMD EPYC, Intel Xeon).", "a search for single sites' forms with the learned potential PET-OMat-S 1.0, which only proposes structures (144 atoms): 91 s on 4 vCPUs (AMD EPYC).", "r²SCAN relaxations of one site, in our DFT code (144 atoms): 285 s on 8 vCPUs (Intel Xeon 6975P-C).", "r²SCAN single points at the full cutoff, on the fine mesh with a search for lower electronic states, and on the coarse mesh, in our DFT code (144 atoms): 41 s on one H100.", "single points in PBEsol, RPBE, optB86b-vdW, in our DFT code (144 atoms): 12 s on one H100."]}